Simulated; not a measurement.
{"formula": "MnNbMoO6", "space_group": "P4_2nm", "property": "relaxed structure and formation energy", "method": {"name": "r²SCAN+U (U = 1.7 eV on Mn and 2.7 eV on Mo)", "program": "dft", "known_error": "On oxides and halides with a U in our tests, it missed measured formation enthalpies by 0.03 eV per atom and volumes by 1% on average. Its competing phases and elements may have used one too. Put on one zero, their energies agreed within 0.13 meV per atom in nine of ten, but about one magnetic run in fifty ended in another state."}, "notes": ["A learned potential took the relaxation's first steps, and DFT finished it. No distortion of lower symmetry was looked for, except any that an order of spins or orbitals brings, so the crystal may be unstable against one.", "The hull is built from a list of measured and predicted phases of these elements, in the same method. Most of those were relaxed by a learned potential and then loosely by DFT, which in a few left the potential's cell as it was.", "The energies of the metals with a U, and of O₂, F₂ and Cl₂, each have a shift that is fitted to measured formation enthalpies.", "A label such as O1 counts that element's sites, in the structure's order.", "The formation energy is relative to Mn's fitted energy, bcc Nb, Mo's fitted energy and O₂'s fitted energy.", "Our list of phases has no other structure of this formula, so none was compared.", "Its gap is called direct or indirect in the zone of the magnetic cell, which is twice as large as the crystal's primitive cell and folds its bands.", "The gap in r²SCAN+U may be too narrow, but a U on Mo or W can also open a gap in a crystal that is really a metal.", "r²SCAN+U can choose the wrong magnetic order, or give one to a crystal that really has none."], "caution": "Some of these results are doubtful; see the notes after them.", "structure": {"cell": {"a": 4.697, "c": 9.436}, "sites": [["Mn", "2a", 0, 0, 0], ["Nb", "2a", 0, 0, 0.3413], ["Mo", "2a", 0, 0, 0.6666], ["O", "4c", 0.1898, 0.1898, 0.499], ["O", "4c", 0.2081, 0.2081, 0.8225], ["O", "4c", 0.215, 0.215, 0.1787]], "relaxed_in": "r²SCAN+U (U = 1.7 eV on Mn and 2.7 eV on Mo)", "before_relaxation": {"source": "a calculated one from the Alexandria database", "space_group": "P4_2nm", "cell": {"a": 4.778, "c": 9.58}, "sites": [["Mn", "2a", 0, 0, 0], ["Nb", "2a", 0, 0, 0.3384], ["Mo", "2a", 0, 0, 0.6662], ["O", "4c", 0.1875, 0.1875, 0.4981], ["O", "4c", 0.2071, 0.2071, 0.8211], ["O", "4c", 0.214, 0.214, 0.178]]}}, "values": {"formation_energy_eV_per_atom": -2.41, "energy_above_hull_meV_per_atom": 52, "band_gap_eV": 0.98, "gap_is_direct": false, "least_direct_gap_eV": 1.1, "density_g_per_cm3": 5.42, "volume_Å3_per_atom": 11.57, "magnetic_order": "antiferromagnetic", "kind_of_order_is_decided_in_this_method": true, "net_moment_μB_per_formula_unit": 0.0, "dimensions_of_bonding": 3, "is_polar": true, "nearest_neighbours_Å": {"Mo–O": 1.9, "Nb–O": 1.95, "Mn–O": 2.06}, "neighbours": {"Mn": "6 O (2 at 2.06, 2 at 2.17 and 2 at 2.21 Å) [MnO₆ octahedron, angles 79 to 100°]", "Nb": "6 O (4 at 1.95 and 2 at 2.10 Å) [NbO₆ octahedron, angles 81 to 97°]", "Mo": "6 O (2 at 1.90 and 4 at 2.02 Å) [MoO₆ octahedron, angles 77 to 98°]", "O1": "1 Nb at 1.95 Å, 1 Mo at 2.02 Å and 1 Mn at 2.06 Å", "O2": "1 Nb at 1.95 Å, 1 Mo at 2.02 Å and 1 Mn at 2.17 Å", "O3": "1 Mo at 1.90 Å, 1 Nb at 2.10 Å and 1 Mn at 2.21 Å"}, "shortest_distances_of_other_pairs_Å": {"Nb–Mo": 3.07, "Mn–Mo": 3.15, "Mn–Nb": 3.22}, "lowest_mixture_of_other_formulas": [{"formula": "MnNb2O6", "space_group": "Pbcn", "share_of_atoms": 0.5, "formation_energy_eV_per_atom": -2.861, "structure_is_from": "the Materials Project"}, {"formula": "MnMoO4", "space_group": "P2/c", "share_of_atoms": 0.333, "formation_energy_eV_per_atom": -2.067, "structure_is_from": "the Materials Project"}, {"formula": "MoO2", "space_group": "P4_2/mnm", "share_of_atoms": 0.167, "formation_energy_eV_per_atom": -2.052, "structure_is_from": "the Materials Project"}], "energy_above_that_mixture_meV_per_atom": 52}, "notes_on_the_results": {"notes": ["Through its 6 O, Mn shares edges with 1 Nb and 1 Mo, and corners with 4 Nb and 4 Mo. Through its 6 O, Nb shares edges with 1 Mn and 1 Mo, and corners with 4 Mn and 4 Mo. Through its 6 O, Mo shares edges with 1 Mn and 1 Nb, and corners with 4 Mn and 4 Nb.", "The MnMoO₄ in the mixture lies 17 meV per atom below a measured form, which is in space group C2/m (COD 1527061).", "Occupations of the d shells' natural orbitals, out of 1 for each spin, with U = 1.7 eV on Mn and 2.7 eV on Mo: Mn, majority 0.99 × 3, 0.95 × 2 and minority 0.11, 0.09, 0.03 × 2, 0.02; Mo, majority 0.97, 0.40 × 2, 0.36 × 2 and minority 0.37, 0.35, 0.28, 0.26, 0.18.", "The electrons with a U may settle in several states, and this is the lowest that a search found in this cell."]}, "run_times": {"relaxation_and_ground_state": ["The learned potential PET-OMat, first guess at the structure, which DFT may not use (18 atoms): 8 s on 4 vCPUs (AMD EPYC).", "r²SCAN+U single point, 11 runs (spin-polarised): from 15 s (18 atoms, 75 k-points) to 43 s (18 atoms, 192 k-points) on 4 vCPUs (AMD EPYC), summing to 5.0 min.", "r²SCAN+U single point, 14 runs (spin-polarised): from 20 s (18 atoms, 256 k-points) to 70 s (36 atoms, 96 k-points) on 16 vCPUs (AMD EPYC), summing to 7.1 min.", "r²SCAN+U search for the lowest filling of the orbitals, 2 runs (spin-polarised, light settings): 27 s (36 atoms, 9 k-points) and 96 s (18 atoms, 18 k-points) on 4 vCPUs (AMD EPYC).", "r²SCAN+U relaxation, 6 runs (spin-polarised): from 24 s (18 atoms, 100 k-points, 7 steps) to 49 s (36 atoms, 36 k-points, 7 steps) on 16 vCPUs (AMD EPYC), summing to 3.3 min.", "r²SCAN+U single point with band energies, 3 runs (36 atoms, 100 k-points, spin-polarised): from 36 s (bands at 15 k-points) to 64 s (bands at 36 k-points) on 16 vCPUs (AMD EPYC), summing to 2.5 min.", "Together these used 3.9 vCPU-hours."]}}